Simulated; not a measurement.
{"conductor": "Rh (fcc)", "boundary": "Σ3 (111)[1-10] symmetric tilt boundary (the coherent twin)", "disorientation_deg": 60.0, "guest": "Mg", "series": ["The resistance that guests add to the Σ3 (111)[1-10] symmetric tilt boundary of Rh (fcc)", "The resistance that Mg adds to conductors' grain boundaries"], "method": "Landauer transmission at zero bias between two semi-infinite perfect crystals, from plane-wave PAW DFT in our DFT code, in r²SCAN, PBEsol and LAK (the meta-GGA of Lebeda, Aschebrock and Kümmel), all on one structure. The junction's potential comes from a slab of 69 atoms, with about 15 Å or more of each crystal, k-points that span 38 Å or more, a Gaussian smearing of 0.1 eV and no search for lower electronic states. Each crystal's potential comes from a bulk run of its own. The plane waves fade out smoothly around 450 eV in r²SCAN, 360 eV in PBEsol and 570 eV in LAK. The conductance per area, G, is averaged over the electrons' energies at 300 K, with the atoms at rest, and is summed over 1,004 inequivalent k-points in r²SCAN, which the program refined. With G₁ and G₂ the perfect crystals' ballistic conductances, the specific resistance is 1/G − (1/G₁ + 1/G₂)/2, a formula that takes the arriving electrons' directions to be randomised. 1 fΩ m² is 10⁻¹⁵ Ω m². Those sizes and methods are of the cell with 5.33 guests per nm². The clean boundary has the same cutoffs, in its own repeat.", "structure_found_by": "The clean boundary is flat, ordered and at 0 K. 3,485 trials on interatomic potentials, ranked by the learned potential PET-MAD, proposed its forms. r²SCAN relaxed the best in a periodic bicrystal, whose boundaries are about 13 Å apart, and this is the lowest that ended soundly, or the simplest that ties with it. It was then set between two perfect crystals at r²SCAN's lattice, which were held at the offset of that bicrystal's grains, and r²SCAN relaxed the 20 Å between them again, in a slab with about 7 Å or more of each. At 1.33 guests per nm², a learned potential proposed the guest's sites, r²SCAN relaxed 2 of them, and the lowest sound one was taken. Each denser cell starts from that site in a smaller repeat, with no new search, so it needn't be the lowest form at its coverage, and whether it would form wasn't calculated. Every cell was relaxed as a bicrystal with guests at one of its two boundaries, whose grains could part and slide, and then between perfect crystals as the clean one was. The guests are an ordered array, and not a random one. The dilute guest had no moment over 0.1 μB, so no cell has spin.", "tests": "On 15 ordered grain boundaries in 11 conductors, 25 Å of each crystal in the slab changed the resistance by at most 0.5%. Relaxing a region about 10 Å thicker around each of those boundaries changed its resistance by at most 2%. As a second code, SIESTA with TBtrans repeated 200 of our smaller ordered boundaries in PBEsol, on the same structures and by the same formula. Of those, 95 had a guest, and 183 were drawn at random. It gave no result on 2 more. Our DFT code's whole resistance differed from SIESTA's by a median 1.3%, and by at most 20%. In seven null tests, in which the guest was the host's own atom in a shaken supercell, the resistance came within 1.5% of the clean boundary's, and our margin for a real change is twice that. Without the refined run, what the guests add in the main method moved by a median 0.2% of the clean boundary's resistance, and by at most 3%, in 51 cells of 19 cases. A null test at copper's coherent twin was then 3.6% off, so without that run the margin is 7% at a boundary that reflects under a tenth.", "lab_check": "We found no usable measurement of what a known amount of an impurity adds to a boundary's resistance. On elemental metals' clean boundaries this method missed its lab check, as in earlier studies, since real polycrystals resisted up to several times as much.", "the_dilute_site": {"about": "In r²SCAN, PBEsol and RPBE, on r²SCAN's structures, scaled to each method's lattice, at a fixed length and at 0 K. A negative energy favours the boundary over the guest's lowest site in the bulk. In 20 tests, twice the area moved such an energy by about 0.04 eV on average (3 to 6% of the mean size), and by 0.2 eV at most. The lab check above isn't of these energies.", "sort": "in place of Rh", "distance_from_the_boundary's_plane_A": 2.19, "segregation_energy_eV": {"r²SCAN": -0.1, "PBEsol": -0.09, "RPBE": -0.08}}, "by_coverage": [{"guests_per_nm2": 1.33, "guests'_spacing_along_their_rows_and_between_those_A": [9.3, 8.1], "doubts": ["Some of these results are doubtful; see the notes after them."], "results": {"r²SCAN": {"specific_resistance_fOhm_m2": 0.152, "conductance_per_fOhm_m2": 1.654, "perfect_crystal's_ballistic_conductance_per_fOhm_m2": 2.21, "percent_of_channels_reflected": 25.2, "program's_estimate_of_the_k_sum's_error_in_the_conductance_percent": 0.7}, "PBEsol": {"specific_resistance_fOhm_m2": 0.156, "conductance_per_fOhm_m2": 1.638, "perfect_crystal's_ballistic_conductance_per_fOhm_m2": 2.2, "percent_of_channels_reflected": 25.6, "program's_estimate_of_the_k_sum's_error_in_the_conductance_percent": 0.6}, "LAK": {"specific_resistance_fOhm_m2": 0.146, "conductance_per_fOhm_m2": 1.687, "perfect_crystal's_ballistic_conductance_per_fOhm_m2": 2.24, "percent_of_channels_reflected": 24.6, "program's_estimate_of_the_k_sum's_error_in_the_conductance_percent": 0.8}}, "clean_boundary's_specific_resistance_fOhm_m2": {"r²SCAN": 0.0737, "PBEsol": 0.0779, "LAK": 0.0672}, "added_resistance_fOhm_m2": {"r²SCAN": 0.0788, "PBEsol": 0.0784, "LAK": 0.0787}, "added_as_percent_of_the_clean": {"r²SCAN": 107, "PBEsol": 101, "LAK": 117}, "agreement": "All 3 methods with a value have it raise the resistance, by 101% to 117%.", "in_r²SCAN": {"guest's_neighbours_within_1.25_times_its_shortest_bonds_A": {"Rh": [2.69, 2.69, 2.69, 2.69, 2.69, 2.69, 2.7, 2.7, 2.7, 2.71, 2.71, 2.71]}, "widening_over_the_clean_boundary_A": 0.01, "grains'_slide_from_the_start_A": 0.0, "largest_change_in_a_distance_under_3.5_A_from_the_start_A": 0.0, "guest's_Bader_charge_e": 1.62}, "notes_on_the_results": {"doubts": ["In r²SCAN and PBEsol and LAK this cell or the clean one lacks the second, refined self-consistent run, so their difference is less sure."]}}, {"guests_per_nm2": 3.2, "guests'_spacing_along_their_rows_and_between_those_A": [4.7, 6.7], "doubts": ["Some of these results are doubtful; see the notes after them."], "results": {"r²SCAN": {"specific_resistance_fOhm_m2": 0.295, "conductance_per_fOhm_m2": 1.339, "perfect_crystal's_ballistic_conductance_per_fOhm_m2": 2.21, "percent_of_channels_reflected": 39.5, "program's_estimate_of_the_k_sum's_error_in_the_conductance_percent": 0.6}, "PBEsol": {"specific_resistance_fOhm_m2": 0.299, "conductance_per_fOhm_m2": 1.329, "perfect_crystal's_ballistic_conductance_per_fOhm_m2": 2.2, "percent_of_channels_reflected": 39.7, "program's_estimate_of_the_k_sum's_error_in_the_conductance_percent": 0.6}, "LAK": {"specific_resistance_fOhm_m2": 0.29, "conductance_per_fOhm_m2": 1.356, "perfect_crystal's_ballistic_conductance_per_fOhm_m2": 2.23, "percent_of_channels_reflected": 39.3, "program's_estimate_of_the_k_sum's_error_in_the_conductance_percent": 0.8}}, "clean_boundary's_specific_resistance_fOhm_m2": {"r²SCAN": 0.0737, "PBEsol": 0.0779, "LAK": 0.0672}, "added_resistance_fOhm_m2": {"r²SCAN": 0.221, "PBEsol": 0.221, "LAK": 0.223}, "added_as_percent_of_the_clean": {"r²SCAN": 300, "PBEsol": 283, "LAK": 331}, "agreement": "All 3 methods with a value have it raise the resistance, by 283% to 331%.", "in_r²SCAN": {"guest's_neighbours_within_1.25_times_its_shortest_bonds_A": {"Rh": [2.68, 2.68, 2.68, 2.68, 2.7, 2.71, 2.71, 2.71, 2.72, 2.72, 2.72, 2.72]}, "widening_over_the_clean_boundary_A": 0.03, "grains'_slide_from_the_start_A": 0.0, "largest_change_in_a_distance_under_3.5_A_from_the_start_A": 0.06, "guest's_Bader_charge_e": 1.61}, "notes_on_the_results": {"doubts": ["In r²SCAN and PBEsol and LAK this cell or the clean one lacks the second, refined self-consistent run, so their difference is less sure."]}}, {"guests_per_nm2": 5.33, "guests'_spacing_along_their_rows_and_between_those_A": [4.7, 4.0], "doubts": ["Some of these results are doubtful; see the notes after them."], "results": {"r²SCAN": {"specific_resistance_fOhm_m2": 0.436, "conductance_per_fOhm_m2": 1.127, "perfect_crystal's_ballistic_conductance_per_fOhm_m2": 2.21, "percent_of_channels_reflected": 49.1, "program's_estimate_of_the_k_sum's_error_in_the_conductance_percent": 0.8}, "PBEsol": {"specific_resistance_fOhm_m2": 0.449, "conductance_per_fOhm_m2": 1.108, "perfect_crystal's_ballistic_conductance_per_fOhm_m2": 2.2, "percent_of_channels_reflected": 49.7, "program's_estimate_of_the_k_sum's_error_in_the_conductance_percent": 0.9}, "LAK": {"specific_resistance_fOhm_m2": 0.427, "conductance_per_fOhm_m2": 1.143, "perfect_crystal's_ballistic_conductance_per_fOhm_m2": 2.23, "percent_of_channels_reflected": 48.8, "program's_estimate_of_the_k_sum's_error_in_the_conductance_percent": 0.8}}, "clean_boundary's_specific_resistance_fOhm_m2": {"r²SCAN": 0.0737, "PBEsol": 0.0779, "LAK": 0.0672}, "added_resistance_fOhm_m2": {"r²SCAN": 0.362, "PBEsol": 0.371, "LAK": 0.359}, "added_as_percent_of_the_clean": {"r²SCAN": 491, "PBEsol": 476, "LAK": 535}, "agreement": "All 3 methods with a value have it raise the resistance, by 476% to 535%.", "in_r²SCAN": {"guest's_neighbours_within_1.25_times_its_shortest_bonds_A": {"Rh": [2.69, 2.69, 2.69, 2.69, 2.69, 2.69, 2.7, 2.7, 2.7, 2.72, 2.72, 2.72]}, "widening_over_the_clean_boundary_A": 0.05, "grains'_slide_from_the_start_A": 0.0, "largest_change_in_a_distance_under_3.5_A_from_the_start_A": 0.04, "guest's_Bader_charge_e": 1.61}, "notes_on_the_results": {"doubts": ["In r²SCAN and PBEsol and LAK this cell or the clean one lacks the second, refined self-consistent run, so their difference is less sure."]}}], "the_boundary": {"about": "In r²SCAN, for the clean boundary in the periodic bicrystal. A bond joins atoms within 3.24 Å. An atom is disturbed if its neighbours lie, as a root mean square, over a tenth of the shortest bond from their places in either grain. So small an energy is sensitive to the k-points. ", "lattice_constants_A": [3.801, 3.801, 3.801], "energy_J_m2": 0.133, "excess_volume_A3_per_A2": 0.0, "repeat's_area_A2": 6.3, "the_boundary's_plane_is": "a mirror", "disturbed_atoms_per_nm2": 16.0, "net_bonds_missing_per_nm2": 0.0, "shortest_distances_A": {"bicrystal": {"Rh–Rh": 2.68}, "bulk": {"Rh–Rh": 2.69}}}, "structure_at_5.33_guests_per_nm2": {"guest's_place_among_the_atoms_between_counted_from_0": 11, "repeat_in_the_plane_A": [[4.0312, 2.3274, 0.0], [-4.0312, 2.3274, 0.0]], "lower_crystal": {"fills_the_heights_below_A": 3.282, "vectors_A": [[1.3437, -2.3274, 0.0], [2.6874, 0.0, 0.0], [1.3437, -0.7758, 2.1943]], "atoms_A": [["Rh", 0.669, 3.492, 6.573]]}, "atoms_between_A": [["Rh", 3.356, 1.94, 4.375], ["Rh", -2.019, 1.94, 4.404], ["Rh", 0.669, 1.94, 4.375], ["Rh", 0.673, 3.494, 6.573], ["Rh", 2.013, 1.16, 6.573], ["Rh", -0.679, 1.166, 6.573], ["Rh", -0.663, 2.722, 8.78], ["Rh", 2.013, 2.702, 8.78], ["Rh", 0.657, 0.395, 8.78], ["Rh", 0.669, 1.94, 10.987], ["Rh", 3.356, 1.94, 10.987], ["Mg", -2.018, 1.94, 11.0], ["Rh", 0.655, 3.484, 13.202], ["Rh", 2.012, 1.18, 13.202], ["Rh", -0.661, 1.156, 13.202], ["Rh", -2.019, 1.94, 15.381], ["Rh", 3.356, 1.94, 15.416], ["Rh", 0.669, 1.94, 15.416], ["Rh", -0.677, 2.715, 17.59], ["Rh", 0.67, 0.388, 17.59], ["Rh", 2.012, 2.718, 17.59], ["Rh", 0.669, 3.492, 19.784], ["Rh", 2.012, 1.165, 19.784], ["Rh", -0.675, 1.165, 19.785], ["Rh", 3.356, 1.941, 21.981], ["Rh", 0.668, 1.941, 21.981], ["Rh", -2.019, 1.941, 21.977]], "upper_crystal": {"fills_the_heights_above_A": 23.083, "vectors_A": [[-1.3437, 2.3274, 0.0], [-2.6874, 0.0, 0.0], [-1.3437, 0.7758, 2.1943]], "atoms_A": [["Rh", 0.668, 3.493, 19.792]]}}, "run_times": ["r²SCAN relaxation between two leads, in our DFT code, 2 runs (15 to 45 atoms): 10 to 121 s each on 16 vCPUs (AMD EPYC, AMD EPYC 9755).", "r²SCAN relaxation of a bicrystal and its third vector, in our DFT code, 2 runs (144 atoms): 47 to 165 s each on 32 vCPUs (AMD EPYC 9755).", "r²SCAN relaxation between two leads, in our DFT code, 2 runs (75 to 180 atoms): 130 to 486 s each on 32 vCPUs (AMD EPYC 9755).", "r²SCAN transmission in our DFT code, in which at least one calculation stopped for want of memory (276 atoms): 752 s on 32 vCPUs (AMD EPYC).", "r²SCAN transmission in our DFT code (276 atoms): 510 s on one H100.", "PBEsol transmission in our DFT code, 2 runs (115 to 276 atoms): 1,520 to 11,252 s each on 32 vCPUs (Intel Xeon).", "LAK transmission in our DFT code, in which at least one calculation stopped for want of memory: 635 s on 32 vCPUs (AMD EPYC 9755).", "LAK transmission in our DFT code (276 atoms): 526 s on one H100.", "r²SCAN transmission in our DFT code, 2 runs (23 to 69 atoms): 173 to 942 s each on 16 vCPUs (AMD EPYC, AMD EPYC 9755).", "PBEsol transmission in our DFT code, 2 runs (23 to 69 atoms): 87 to 699 s each on 16 vCPUs (AMD EPYC).", "LAK transmission in our DFT code, 2 runs (23 to 69 atoms): 253 to 872 s each on 16 vCPUs (AMD EPYC, Intel Xeon 6975P-C).", "r²SCAN relaxation of a bicrystal and its third vector, in our DFT code, 4 runs (36 to 60 atoms): 12 to 103 s each on 16 vCPUs (AMD EPYC, AMD EPYC 9755, Intel Xeon 6975P-C).", "r²SCAN transmission in our DFT code (115 atoms): 2,643 s on 32 vCPUs (Intel Xeon).", "LAK transmission in our DFT code (115 atoms): 2,383 s on 32 vCPUs (Intel Xeon)."]}